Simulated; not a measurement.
{"formula": "Co4RhGa5", "space_group": "P4/mmm", "property": "magnetic ground state among collinear orders", "method": {"name": "r²SCAN", "program": "dft", "known_error": "On metals of V to Ni other than oxides and halides in our tests, it told rightly whether a magnet has a net moment or is an antiferromagnet in 82 of 96, made strong magnets' net moments 14% too large on average, and gave moments to 13 of 22 that have no magnetic order. Its competing phases and elements may have used any of our builds. Put on one zero, their energies agreed within 0.13 meV per atom in nine of ten, but about one magnetic run in fifty ended in another state."}, "notes": ["The moments are spins alone, and a site's is that within a sphere whose radius is about 0.4 of its atom's shortest bond.", "A label such as Co1 counts that element's sites, in the structure's order.", "r²SCAN puts the magnetic metals Cr, Fe and Co too low in energy beside many of their compounds, so one that has been made can seem unstable, most of all where that element is among its competing phases.", "Plain r²SCAN's moments in the antiferromagnetic metals that we tested were about right where the measured ones are large, but 1 to 2 μB too high where those are about 2 μB or less. Plain r²SCAN also gives moments, small or large, to many metals that have no magnetic order."], "caution": "Some of these results are doubtful; see the notes after them.", "values": {"magnetic_order": "antiferromagnetic", "kind_of_order_is_decided_in_this_method": true, "net_moment_μB_per_formula_unit": 0.0, "site_moments_μB": {"Co1": [0.73, -0.73], "Co2": [0.79, -0.79]}, "list_of_orders": [{"order": "spins opposed in all of the Co1–Co2 pairs at 2.80 Å, all of the Co2–Co2 pairs at 2.80 Å, none of the Co1–Co1 pairs at 2.90 Å and none at 5.89 Å", "energy_meV_per_magnetic_atom": -28}, {"order": "the ground state's order (spins opposed in all of the Co1–Co2 pairs at 2.80 Å, all of the Co2–Co2 pairs at 2.80 Å, none of the Co1–Co1 pairs at 2.90 Å and all at 5.89 Å)", "energy_meV_per_magnetic_atom": -27}, {"order": "spins opposed in none of the Co1–Co2 pairs at 2.80 Å, none of the Co2–Co2 pairs at 2.80 Å, half of the Co1–Co1 pairs at 2.90 Å and none at 5.89 Å", "energy_meV_per_magnetic_atom": -17.7}, {"order": "parallel spins (0.6 μB on Co)", "energy_meV_per_magnetic_atom": 0}]}, "structure": {"cell": {"a": 2.915, "c": 14.171}, "sites": [["Co", "2g", 0, 0, 0.2062], ["Co", "2g", 0, 0, 0.4019], ["Rh", "1a", 0, 0, 0], ["Ga", "1d", 0.5, 0.5, 0.5], ["Ga", "2h", 0.5, 0.5, 0.11], ["Ga", "2h", 0.5, 0.5, 0.3044]], "relaxed_in": "r²SCAN", "starting_structure": "a calculated one from the Alexandria database"}, "ground_state": {"method": "r²SCAN", "program": "dft", "energy_above_hull_meV_per_atom": 4}, "notes_on_the_results": {"notes": ["By their coarse meshes of k-points, the list's energies can be several meV off.", "Spins are opposed in all of the Co1–Co2 pairs at 2.77 Å and in all of the Co2–Co2 pairs at 2.78 Å. The spins form alternating (001) layers, 2.8 to 5.8 Å apart.", "This is the lowest state found from 27 collinear starts. The list's distances and energies, per Co, are from rougher runs with fewer k-points, on the structure relaxed from parallel spins. With the two compared states relaxed and with the full k-points, this state lies 30 meV per Co below parallel spins. The order that is lowest in the list has no final run to set against this one, so the pattern of the opposed spins is in doubt. The list leaves out further states, from −16.0 up."]}}